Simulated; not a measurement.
{"formula": "MgAuGa2", "space_group": "Cmcm", "property": "optical response and colour of a metal", "method": {"name": "r²SCAN", "program": "dft", "known_error": "In our tests on 21 metals, its reflectance near 633 nm missed the measured one by 4 percentage points in the median, but by 19 to 28 in copper, TiN and AuAl₂, and in an earlier test by 38 in VN."}, "notes": ["The spectrum is that of independent particles, without local fields or spin–orbit coupling. The free electrons' damping isn't calculated, but taken as 0.1 eV. The transitions between bands are smeared by 0.1 eV, and their lifetimes, which would smooth peaks and dips, are left out.", "A reflectance is a flat surface's at normal incidence, and the colour is that of its mirror reflection in daylight. They and ε are means over polarisations. The film is free-standing and has that mean ε, and the sunlight is AM1.5G. The sphere is far smaller than the wavelength, and a value for a range is a mean over photon energy. The dip is the lowest clear local minimum from 390 to 750 nm, and its place is only rough.", "r²SCAN puts the filled d bands of Au too high, so any transitions from them begin too low, in a true metal by some tenths of an eV.", "The lowest plasmon is taken as the first energy at which ε₁ rises through zero with an ε₂ under 2, or under 5 if that zero is sharp. The strongest peak of energy loss can lie far higher. Over 8 eV ε₁ often grazes zero, so the plasmon can be many eV wide, and another zero could have counted. Its energy hasn't been tested against measurement."], "structure": {"cell": {"a": 4.173, "b": 9.426, "c": 7.285}, "sites": [["Mg", "4c", 0, 0.0797, 0.25], ["Au", "4c", 0, 0.7911, 0.25], ["Ga", "8f", 0, 0.3693, 0.0489]], "relaxed_in": "r²SCAN", "starting_structure": "a calculated one from the Alexandria database"}, "values": {"unscreened_plasma_energy_of_free_electrons_eV": 6.44, "least_unscreened_plasma_energy_over_polarisations_eV": 5.14, "polarisation_of_plasmon_and_onset": "along c", "lowest_plasmon_eV": 13.26, "interband_onset_eV": null, "reflectance_percent": {"450 nm": 67, "550 nm": 62, "633 nm": 61, "650 nm": 62}, "permittivity_at_633_nm": {"ε1": -5.7, "ε2": 27}, "dip_in_reflectance": {"wavelength_nm": 600, "reflectance_percent": 61}, "interband_ε2": {"0.5 eV": 36, "0.75 eV": 36, "1 eV": 32, "1.25 eV": 34, "1.5 eV": 31, "2 eV": 26, "3 eV": 19, "5 eV": 3.6}, "plasmonic_quality_−ε1/ε2_at_633_nm": 0.21, "colour_CIELAB": {"L*": 83, "a*": 0, "b*": -4, "C*": 4}, "sunlight_absorbed_by_an_opaque_piece_percent": 32, "daylight_through_a_10_nm_film_percent": 15, "width_of_hyperbolic_range_eV": 0.0, "absorption_of_a_small_sphere_in_water_um2_per_um3": {"400 to 700 nm": 9.6, "700 to 1350 nm": 4.2}, "mean_interband_ε2_from_800_to_2500_nm": 34}, "ground_state": {"method": "r²SCAN", "program": "dft", "energy_above_hull_meV_per_atom": 20, "magnetic_order": "none"}, "notes_on_the_results": {"notes": ["The free electrons' plasma energy is 6.44 eV (6.5 along a, 5.1 along b and 7.5 along c). The plasmon is given for light polarised along c, where the crystal conducts best. With the transitions between bands, the lowest plasmon lies at 13.26 eV, where that polarisation's ε₁ rises through zero and ε₂, with the free electrons' part, is 0.78.", "For light polarised along c, the ε₂ of the transitions between bands is already over 1 at 0.3 eV, the lowest energy that is looked at, so no onset is given. A clear window, in which it stays under 1 just above the plasmon, is looked for only where the plasmon lies under 5 eV.", "At 633 nm, by axis, ε is 0.90 + 18i along a, −8.1 + 36i along b and −10 + 27i along c. Depending on the polarisation, it reflects 51% along a, 67% along b and 66% along c, a contrast of 15 points by the unrounded values.", "The absorption of a small sphere of it in water has no strong, clear peak between 0.5 and 5 eV, but rises to 106 μm² per μm³ by 5 eV. The sphere's plasmon needs ε₁ near −3.5 and a small ε₂.", "From 0.89 eV to 1.61 eV, ε₁ is negative for one polarisation and positive for another, and that is the widest of several such stretches. But to count as hyperbolic it has to be larger in size than ε₂ in both, and no such range is 0.05 eV wide. Within that stretch it comes nearest at 1.08 eV, where ε is −19 + 25i along a, 4.8 + 45i along b and −26 + 40i along c.", "The remaining notes are on the crystal's structure and ground state.", "The crystal's relaxation began in space group P2_1/m with 8 atoms in the primitive cell, and ended within 0.03 Å of the higher symmetry of space group Cmcm."]}, "run_times": {"this_property": ["r²SCAN single point with independent-particle optics (8 atoms, 450 k-points, 99 bands, k·p interpolation between the k-points): 2.5 min on 4 vCPUs (AMD EPYC)."]}}